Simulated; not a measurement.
{"formula": "TaNb4Ga3", "space_group": "I4/mcm", "property": "Bader charges", "method": {"name": "r²SCAN, with Bader's analysis of the density", "program": "our DFT code", "known_error": "In our tests on over 100 crystals, our DFT code's and VASP's mean charges of an element differed by 0.01 e in the median, and by about 0.3 e at most, in perchlorates, where our DFT code's match a calculation with all the electrons."}, "notes": ["Sites are numbered by element in the order of the structure's list, and are given only where an element's atoms differ by 0.05 e or more.", "A Bader charge is not an oxidation state: in a salt it's usually smaller, and in an alloy it also counts how the atoms share the space.", "Our own script averages the atoms' charges, and gives any maximum of the density on a bond between two like atoms of a non-metal or metalloid to those atoms.", "Electrons between the atoms, as in an electride, count as an atom's unless the density has a maximum there.", "The values leave out spin–orbit coupling."], "values": {"mean_charges_e": {"Ta": 0.41, "Nb": 0.64, "Ga": -0.99}, "charges_of_unlike_sites_e": {"Ga1": -0.95, "Ga2": -1.02}, "mean_basin_volumes_Å3": {"Ta": 16.6, "Nb": 16.5, "Ga": 17.3}}, "structure": {"cell": {"a": 10.273, "c": 5.099}, "sites": [["Ta", "4b", 0, 0.5, 0.25], ["Nb", "16k", 0.0763, 0.2218, 0], ["Ga", "4a", 0, 0, 0.25], ["Ga", "8h", 0.1646, 0.6646, 0]], "relaxed_in": "r²SCAN", "starting_structure": "a calculated one from the Alexandria database"}, "ground_state": {"method": "r²SCAN", "program": "our DFT code", "energy_above_hull_meV_per_atom": 24, "magnetic_order": "none"}, "run_times": {"this_property": ["Our DFT code, r²SCAN single point with Bader charges (16 atoms, 320 k-points): 59 s on 4 vCPUs (AMD EPYC)."]}}